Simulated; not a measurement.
{"material": "amorphous Si₆₇Al₃₃ oxide", "family": "silicate glasses and oxynitrides", "design": {"base": "Si", "second": "Al", "second_percent": 33, "third": null, "third_percent": 0, "fourth": null, "fourth_percent": 0, "nitrogen": 0}, "nominal_atomic_percent": {"Al": 11.64, "O": 64.73, "Si": 23.63}, "method": "One cell of this glass, which learned potentials quenched from the melt and DFT then relaxed. One cell's values scatter about the glass's. Springs kept the hot anions from pairing. So fast a quench leaves more disorder than a real glass has, and the composition may really crystallise or unmix. VASP then calculated the cells in r²SCAN+rVV10 at one k-point, without spin. A cell counts as relaxed if no force is over 0.15 eV/Å. A learned potential proposes how the ions follow a strain or a field, and directions in which it slides are pinned. That can leave one cell's modulus a fifth too high. The moduli are Voigt's averages, an upper bound. Neighbours are counted within 1.32 times the cation's usual distance to its three nearest anions, and their means are over the cations. The mean bond length averages each kind of bond's median. The formation energy is from the elements' crystals and molecules, whose runs had their own cutoff and k-meshes, with no correction. The electrons' responses are plain r²SCAN's. The spectrum is of independent electrons on a finer mesh, with the empty bands raised by HSE06's shift. Tauc's line is fitted where α is 30,000 to 200,000 per cm, and no gap is given where it ends well below the cells' lowest transitions. The index is at 633 nm, from ε∞ in a finite field, with that spectrum's dispersion.", "check_against_measurements": {"summary": "Against measurements on dense films and bulk glasses of oxides and oxynitrides, this method's mean error, and its root-mean-square error in a change, were: density 1% low and 5% (45 cases); Young's modulus 18% low and 21% (29 cases); index 1% high and 3% (34 cases); dielectric constant κ 3% low and 37% (76 cases); Tauc gap 13% low and 23% (31 cases, and 1 with no value). Over amorphous materials of all sorts, they were 1% high and 2% for 50 bond lengths, and 1% high and 13% for 53 coordination numbers. No formation energy or thermal conductivity was compared.", "properties": {"density": {"bar": "met", "least_change_taken_as_resolved": "12%"}, "Young's modulus": {"bar": "missed, with an error in a change of 21% (23% among films), against a bar of 11% and 64% for predicting no change", "least_change_taken_as_resolved": "26%"}, "refractive index": {"bar": "missed, with an error in a change of 4.1% among films, against a bar of 3.5% and 19% for predicting no change", "least_change_taken_as_resolved": "7%"}, "dielectric constant κ": {"bar": "missed, with an error in a change of 37% (45% among films), against a bar of 15% and 90% for predicting no change", "least_change_taken_as_resolved": "57%"}, "Tauc gap": {"bar": "missed, with an error in a change of 23%, against a bar of 9% and 39% for predicting no change", "least_change_taken_as_resolved": "26%"}, "mean bond length": {"bar": "missed, with an error in a change of 2.7% among films, against a bar of 2% and 22% for predicting no change", "least_change_taken_as_resolved": "4%"}, "mean coordination number": {"bar": "missed, with an error in a change of 13% (15% among films), against a bar of 10% and 69% for predicting no change", "least_change_taken_as_resolved": "17%"}}}, "atoms_in_the_cell": {"Al": 12, "O": 66, "Si": 24}, "density_g_per_cm3": 2.254, "youngs_modulus_gpa": 76.465, "mean_coordination": 4.111, "mean_bond_length_angstrom": 1.678, "formation_energy_ev_per_atom": -3.006, "static_dielectric_constant": 4.285, "refractive_index": 1.473, "tauc_gap_ev": 6.926, "bulk_modulus_gpa": 44.575, "shear_modulus_gpa": 31.49, "electronic_dielectric_constant": 2.147, "hse06_gap_between_levels_at_gamma_ev": 5.831, "failures": [], "structure_from_the_learned_potential": {"cubic_cell_side_angstrom": 11.448, "positions_angstrom": {"Al": [[2.68, 8.152, 7.507], [6.293, 1.12, 2.262], [9.297, 2.67, 0.995], [7.308, 8.663, 10.261], [4.146, 1.412, 4.989], [0.063, 3.902, 2.052], [1.0, 8.408, 4.509], [9.843, 9.643, 9.145], [10.4, 8.911, 2.869], [1.259, 6.942, 2.185], [9.624, 5.859, 2.221], [0.307, 7.617, 9.253]], "O": [[9.678, 4.038, 2.063], [10.459, 3.403, 5.11], [2.099, 1.777, 10.898], [6.122, 9.995, 7.419], [11.373, 7.669, 11.009], [0.852, 10.852, 7.091], [5.788, 9.783, 4.876], [5.911, 7.624, 6.471], [5.727, 4.115, 6.103], [10.392, 8.216, 8.413], [0.685, 5.972, 8.9], [9.687, 7.783, 1.711], [5.698, 0.909, 5.733], [7.237, 5.523, 10.267], [6.248, 1.522, 10.651], [1.282, 10.066, 4.704], [6.187, 11.24, 1.149], [6.482, 10.328, 10.066], [11.443, 5.707, 2.272], [4.145, 0.002, 10.899], [3.777, 3.056, 4.735], [0.329, 3.465, 9.849], [10.382, 5.93, 5.958], [3.69, 5.65, 5.461], [11.214, 10.658, 9.533], [3.998, 4.214, 1.264], [0.593, 2.752, 3.196], [9.822, 1.301, 3.852], [8.533, 10.562, 8.522], [2.911, 4.87, 10.322], [6.326, 5.376, 1.261], [7.244, 5.636, 7.508], [5.278, 4.842, 3.554], [9.704, 5.039, 9.285], [8.61, 3.434, 11.081], [6.549, 0.871, 8.256], [1.443, 3.96, 0.766], [6.094, 2.809, 2.054], [0.65, 8.549, 2.605], [3.771, 9.136, 6.622], [9.561, 10.387, 2.715], [9.31, 6.039, 0.213], [4.689, 5.021, 8.323], [11.254, 3.946, 7.458], [2.33, 11.411, 9.084], [7.354, 7.974, 8.685], [8.458, 1.27, 1.671], [9.047, 8.83, 10.714], [4.192, 1.928, 9.136], [2.438, 6.385, 1.074], [4.837, 6.375, 10.655], [8.446, 7.602, 6.155], [6.763, 7.763, 0.157], [1.537, 8.901, 8.675], [10.561, 8.185, 4.561], [1.937, 6.914, 3.858], [7.38, 0.229, 3.63], [2.93, 0.442, 5.66], [6.507, 3.338, 8.585], [0.48, 1.143, 5.285], [1.216, 4.854, 5.423], [8.938, 6.312, 3.767], [1.706, 7.448, 6.148], [4.966, 0.594, 3.447], [3.249, 7.051, 8.669], [11.061, 2.37, 0.67]], "Si": [[1.439, 11.344, 5.66], [2.18, 6.118, 5.269], [6.014, 11.343, 4.553], [5.748, 0.035, 11.114], [3.181, 0.953, 9.99], [6.054, 4.56, 7.618], [2.795, 4.952, 0.489], [11.242, 4.658, 8.89], [11.169, 4.537, 5.98], [5.429, 4.264, 2.052], [9.508, 6.982, 5.113], [1.074, 10.511, 8.629], [6.985, 10.815, 8.443], [6.272, 6.26, 11.356], [0.867, 2.769, 11.161], [4.616, 4.39, 4.96], [3.895, 5.847, 9.442], [9.877, 7.651, 0.093], [5.331, 9.124, 6.322], [5.84, 2.001, 9.14], [7.295, 7.235, 7.252], [8.92, 0.362, 2.958], [8.697, 4.91, 10.518], [11.12, 2.132, 4.348]]}}, "structure_relaxed_by_dft": {"cubic_cell_side_angstrom": 11.481, "positions_angstrom": {"Al": [[2.68, 8.167, 7.515], [6.427, 1.154, 2.264], [9.313, 2.693, 1.003], [7.319, 8.693, 10.276], [4.201, 1.417, 4.953], [0.053, 3.929, 2.032], [0.966, 8.383, 4.565], [9.839, 9.646, 9.112], [10.452, 8.935, 2.866], [1.259, 6.944, 2.221], [9.636, 5.879, 2.195], [0.271, 7.62, 9.193]], "O": [[9.702, 4.055, 2.067], [10.515, 3.371, 5.122], [2.096, 1.789, 10.934], [6.008, 10.036, 7.521], [11.374, 7.648, 10.951], [0.957, 11.02, 7.151], [5.856, 9.858, 4.939], [5.935, 7.674, 6.486], [5.71, 4.144, 6.129], [10.391, 8.23, 8.36], [0.684, 5.981, 8.837], [9.758, 7.833, 1.68], [5.742, 0.952, 5.753], [7.241, 5.543, 10.298], [6.273, 1.532, 10.68], [1.243, 10.038, 4.806], [6.285, 11.289, 1.165], [6.503, 10.372, 10.112], [11.454, 5.733, 2.228], [4.18, 0.028, 11.021], [3.79, 3.057, 4.732], [0.342, 3.512, 9.889], [10.406, 5.916, 5.904], [3.681, 5.657, 5.45], [11.209, 10.664, 9.505], [4.026, 4.211, 1.256], [0.639, 2.82, 3.191], [9.955, 1.297, 3.799], [8.51, 10.549, 8.497], [2.907, 4.92, 10.368], [6.341, 5.408, 1.266], [7.235, 5.651, 7.538], [5.296, 4.844, 3.558], [9.742, 5.107, 9.371], [8.625, 3.455, 11.121], [6.574, 0.883, 8.288], [1.456, 3.978, 0.77], [6.16, 2.836, 2.04], [0.673, 8.557, 2.646], [3.755, 9.123, 6.58], [9.618, 10.415, 2.699], [9.292, 6.071, 0.242], [4.675, 5.077, 8.351], [11.142, 3.934, 7.509], [2.349, 11.339, 9.248], [7.359, 7.998, 8.7], [8.471, 1.295, 1.709], [9.067, 8.842, 10.697], [4.186, 1.878, 9.181], [2.463, 6.388, 1.138], [4.844, 6.401, 10.701], [8.459, 7.583, 6.158], [6.781, 7.797, 0.146], [1.492, 8.916, 8.631], [10.563, 8.188, 4.556], [1.831, 6.841, 3.914], [7.481, 0.244, 3.688], [3.006, 0.382, 5.568], [6.46, 3.354, 8.614], [0.57, 1.148, 5.245], [1.228, 4.806, 5.582], [8.938, 6.339, 3.732], [1.692, 7.433, 6.189], [5.079, 0.629, 3.446], [3.258, 7.119, 8.725], [11.087, 2.41, 0.671]], "Si": [[1.497, 11.37, 5.663], [2.151, 6.085, 5.33], [6.097, 11.412, 4.584], [5.793, 0.049, 11.178], [3.189, 0.922, 10.079], [6.033, 4.585, 7.646], [2.812, 4.967, 0.51], [11.251, 4.68, 8.921], [11.169, 4.514, 6.023], [5.46, 4.277, 2.049], [9.51, 6.979, 5.093], [1.08, 10.538, 8.66], [6.963, 10.846, 8.475], [6.284, 6.293, 11.392], [0.874, 2.796, 11.198], [4.62, 4.401, 4.962], [3.893, 5.895, 9.486], [9.898, 7.673, 0.061], [5.329, 9.168, 6.347], [5.835, 1.997, 9.17], [7.308, 7.249, 7.269], [8.995, 0.363, 2.971], [8.702, 4.938, 10.572], [11.225, 2.146, 4.332]]}}, "run_times": ["melt and quench on the learned potential PET-MAD-S 1.6 (with VASP's single points, to correct its pressure), 5 runs (102 atoms): 2,657 to 6,260 s each on 4 vCPUs (AMD EPYC, Intel Xeon).", "r²SCAN+rVV10 relaxation in VASP, 6 runs (102 atoms): 228 to 1,161 s each on 16 vCPUs (AMD EPYC, Intel Xeon).", "r²SCAN response to a field in VASP, 4 runs (102 atoms): 692 to 1,538 s each on 16 vCPUs (AMD EPYC, Intel Xeon).", "r²SCAN+rVV10 force constants in VASP, 4 runs (102 atoms): 444 to 593 s each on 16 vCPUs (AMD EPYC, Intel Xeon).", "r²SCAN+rVV10 elastic constants in VASP, 6 runs (102 atoms): 639 to 1,081 s each on 16 vCPUs (AMD EPYC, Intel Xeon).", "HSE06 levels in VASP, 4 runs (102 atoms): 137 to 164 s each on 16 vCPUs (AMD EPYC).", "r²SCAN optical spectrum in VASP, 4 runs (102 atoms): 389 to 730 s each on 16 vCPUs (AMD EPYC).", "r²SCAN response to a field in VASP (again, by damped steps, as the Born charges had missed their sum rule), 2 runs (102 atoms): 1,189 to 1,974 s each on 16 vCPUs (AMD EPYC, Intel Xeon).", "melt and quench on the learned potential PET-MAD-S 1.6 (102 atoms): 4,333 s on 4 vCPUs (AMD EPYC)."]}